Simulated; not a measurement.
{"series": "The Sn–Zr system: Hall coefficients", "what_changes": "the structure, and the share of Zr where the formulas differ", "about": "These values are gathered from the members' own records, and the series may have further members that aren't given here. A pair of members is compared in the methods that have both. The methods disagree on it if two put it in opposite orders, each by more than any stated margin, and it's otherwise too close to tell if one is within that margin. Signs are counted likewise. A percentage is null where the mean size is within the margin. Agreement between methods doesn't show that they're right.", "quantities": [{"quantity": "the mean weak-field Hall coefficient at 295 K, for equal mean free paths, in 1e-10 m³/C", "methods_and_checks": ["Plane-wave PAW DFT, on perfect crystals at zero pressure, some of which may really be disordered, or stable only at another pressure or temperature. The main method is r²SCAN. Every method takes the main one's 0 K lattice. The transport is semiclassical, and the scattering isn't calculated: all states are assumed to have equal paths. The mean is a third of the Hall tensor's trace, and is negative for electrons. Our Hall coefficients missed their lab check, which was fixed beforehand for equal paths. In 15 nonmagnetic compounds at room temperature, two of them silicides and none an aluminide, the main method's differed from the measured ones by a median 59%, with one sign wrong, and 5 of 14 elements' signs were wrong too. For equal times the compounds' differed by 57%, with no sign wrong. With the phonons' own scattering they differed by 39%, with no sign wrong, in the 14 that gave a value. Most of the measurements are of films or were read off figures, and three doubtful ones were left out. Other studies of three of our worst misses, which we looked for only afterwards, differ from those used by up to tenfold and lie nearer to ours, so these figures may overstate our errors up to twofold."], "members": [{"member": "ZrSn2 (Fddd)", "note": "In HSE06 the program warned of a possible lower state, with a gap or unpaired spins, though true metals can get that warning too. None was searched for. The mean Hall coefficient's sign depends on the scattering: r²SCAN's for equal paths is the opposite of that for equal times and the phonons' own scattering in r²SCAN, and so may be wrong.", "r²SCAN": 1.92, "PBEsol": 1.58, "LAK": 2.62, "HSE06": 1.85, "r²SCAN with spin–orbit coupling": 1.89}, {"member": "Zr5Sn4 (P6_3/mcm)", "note": "In HSE06 the program warned of a possible lower state, with a gap or unpaired spins, though true metals can get that warning too. None was searched for. In r²SCAN its bands' parts of the mean Hall coefficient for equal paths nearly cancel, so unequal scattering could change even its sign. In r²SCAN its ρλ differs 2.2-fold between directions, so a polycrystal's Hall coefficient can lie far from this mean.", "r²SCAN": 3.42, "PBEsol": 3.97, "LAK": 3.63, "HSE06": 2.56, "r²SCAN with spin–orbit coupling": 3.7}, {"member": "Zr5Sn3 (P6_3/mcm)", "note": "In HSE06 the program warned of a possible lower state, with a gap or unpaired spins, though true metals can get that warning too. None was searched for. For a field along at least one axis, the Hall coefficient's sign depends on the scattering.", "r²SCAN": 2.58, "PBEsol": 1.62, "LAK": 2.87, "HSE06": 6.35, "r²SCAN with spin–orbit coupling": 2.88}], "agreement": {"margin": 0.05, "all methods": {"on_each_member's_sign": {"agree": 3, "disagree": 0}, "on_each_pair's_order": {"agree": 1, "disagree": 1, "too_close_to_tell": 1}}, "PBEsol against r²SCAN": {"on_each_member's_sign": {"agree": 3, "disagree": 0}, "on_each_pair's_order": {"agree": 2, "disagree": 0, "too_close_to_tell": 1}, "mean_difference": -0.25, "mean_absolute_difference_as_percent_of_the_mean_size": 23.4, "mean_absolute_difference_in_changes_between_members_as_percent_of_their_mean_size": 100.7}, "LAK against r²SCAN": {"on_each_member's_sign": {"agree": 3, "disagree": 0}, "on_each_pair's_order": {"agree": 3, "disagree": 0}, "mean_difference": 0.4, "mean_absolute_difference_as_percent_of_the_mean_size": 15.2, "mean_absolute_difference_in_changes_between_members_as_percent_of_their_mean_size": 32.7}, "HSE06 against r²SCAN": {"on_each_member's_sign": {"agree": 3, "disagree": 0}, "on_each_pair's_order": {"agree": 2, "disagree": 1}, "mean_difference": 0.947, "mean_absolute_difference_as_percent_of_the_mean_size": 59.3, "mean_absolute_difference_in_changes_between_members_as_percent_of_their_mean_size": 308.7}, "r²SCAN with spin–orbit coupling against r²SCAN": {"on_each_member's_sign": {"agree": 3, "disagree": 0}, "on_each_pair's_order": {"agree": 3, "disagree": 0}, "mean_difference": 0.183, "mean_absolute_difference_as_percent_of_the_mean_size": 7.7, "mean_absolute_difference_in_changes_between_members_as_percent_of_their_mean_size": 22.0}}}, {"quantity": "the mean weak-field Hall coefficient at 295 K, for equal relaxation times, in 1e-10 m³/C", "methods_and_checks": ["Plane-wave PAW DFT, on perfect crystals at zero pressure, some of which may really be disordered, or stable only at another pressure or temperature. The main method is r²SCAN. Every method takes the main one's 0 K lattice. The transport is semiclassical, and the scattering isn't calculated: all states are assumed to have equal times. The mean is a third of the Hall tensor's trace, and is negative for electrons. Our Hall coefficients missed their lab check, which was fixed beforehand for equal paths. In 15 nonmagnetic compounds at room temperature, two of them silicides and none an aluminide, the main method's differed from the measured ones by a median 59%, with one sign wrong, and 5 of 14 elements' signs were wrong too. For equal times the compounds' differed by 57%, with no sign wrong. With the phonons' own scattering they differed by 39%, with no sign wrong, in the 14 that gave a value. Most of the measurements are of films or were read off figures, and three doubtful ones were left out. Other studies of three of our worst misses, which we looked for only afterwards, differ from those used by up to tenfold and lie nearer to ours, so these figures may overstate our errors up to twofold."], "members": [{"member": "ZrSn2 (Fddd)", "note": "In HSE06 the program warned of a possible lower state, with a gap or unpaired spins, though true metals can get that warning too. None was searched for. The mean Hall coefficient's sign depends on the scattering: r²SCAN's for equal paths is the opposite of that for equal times and the phonons' own scattering in r²SCAN, and so may be wrong.", "r²SCAN": -1.5, "PBEsol": -1.81, "LAK": -1.32, "HSE06": -1.43, "r²SCAN with spin–orbit coupling": -1.68}, {"member": "Zr5Sn4 (P6_3/mcm)", "note": "In HSE06 the program warned of a possible lower state, with a gap or unpaired spins, though true metals can get that warning too. None was searched for. In r²SCAN its bands' parts of the mean Hall coefficient for equal paths nearly cancel, so unequal scattering could change even its sign. In r²SCAN its ρλ differs 2.2-fold between directions, so a polycrystal's Hall coefficient can lie far from this mean.", "r²SCAN": 2.54, "PBEsol": 3.23, "LAK": 2.94, "HSE06": 1.87, "r²SCAN with spin–orbit coupling": 3.14}, {"member": "Zr5Sn3 (P6_3/mcm)", "note": "In HSE06 the program warned of a possible lower state, with a gap or unpaired spins, though true metals can get that warning too. None was searched for. For a field along at least one axis, the Hall coefficient's sign depends on the scattering.", "r²SCAN": 5.92, "PBEsol": 5.6, "LAK": 6.07, "HSE06": 7.94, "r²SCAN with spin–orbit coupling": 6.16}], "agreement": {"margin": 0.05, "all methods": {"on_each_member's_sign": {"agree": 3, "disagree": 0}, "on_each_pair's_order": {"agree": 3, "disagree": 0}}, "PBEsol against r²SCAN": {"on_each_member's_sign": {"agree": 3, "disagree": 0}, "on_each_pair's_order": {"agree": 3, "disagree": 0}, "mean_difference": 0.02, "mean_absolute_difference_as_percent_of_the_mean_size": 13.3, "mean_absolute_difference_in_changes_between_members_as_percent_of_their_mean_size": 13.6}, "LAK against r²SCAN": {"on_each_member's_sign": {"agree": 3, "disagree": 0}, "on_each_pair's_order": {"agree": 3, "disagree": 0}, "mean_difference": 0.243, "mean_absolute_difference_as_percent_of_the_mean_size": 7.3, "mean_absolute_difference_in_changes_between_members_as_percent_of_their_mean_size": 3.4}, "HSE06 against r²SCAN": {"on_each_member's_sign": {"agree": 3, "disagree": 0}, "on_each_pair's_order": {"agree": 3, "disagree": 0}, "mean_difference": 0.473, "mean_absolute_difference_as_percent_of_the_mean_size": 27.7, "mean_absolute_difference_in_changes_between_members_as_percent_of_their_mean_size": 36.3}, "r²SCAN with spin–orbit coupling against r²SCAN": {"on_each_member's_sign": {"agree": 3, "disagree": 0}, "on_each_pair's_order": {"agree": 3, "disagree": 0}, "mean_difference": 0.22, "mean_absolute_difference_as_percent_of_the_mean_size": 10.2, "mean_absolute_difference_in_changes_between_members_as_percent_of_their_mean_size": 10.5}}}, {"quantity": "the transverse magnetoresistance at 295 K, in 10 T and for a path of 10 nm, in %", "methods_and_checks": ["Plane-wave PAW DFT, on perfect crystals at zero pressure, some of which may really be disordered, or stable only at another pressure or temperature. The main method is r²SCAN. Every method takes the main one's 0 K lattice. The transport is semiclassical, and the scattering isn't calculated: all states are assumed to have equal paths. It's a mean over three axes at right angles, and has no lab check."], "members": [{"member": "ZrSn2 (Fddd)", "note": "In HSE06 the program warned of a possible lower state, with a gap or unpaired spins, though true metals can get that warning too. None was searched for.", "r²SCAN": 1.1, "PBEsol": 1.1, "LAK": 0.93, "HSE06": 1.0, "r²SCAN with spin–orbit coupling": 0.97}, {"member": "Zr5Sn4 (P6_3/mcm)", "note": "In HSE06 the program warned of a possible lower state, with a gap or unpaired spins, though true metals can get that warning too. None was searched for.", "r²SCAN": 5.2, "PBEsol": 5.4, "LAK": 5.1, "HSE06": 5.0, "r²SCAN with spin–orbit coupling": 5.1}, {"member": "Zr5Sn3 (P6_3/mcm)", "note": "In HSE06 the program warned of a possible lower state, with a gap or unpaired spins, though true metals can get that warning too. None was searched for.", "r²SCAN": 2.1, "PBEsol": 2.1, "LAK": 1.8, "HSE06": 1.7, "r²SCAN with spin–orbit coupling": 2.1}], "agreement": {"margin": 0.01, "all methods": {"on_each_member's_sign": {"agree": 3, "disagree": 0}, "on_each_pair's_order": {"agree": 3, "disagree": 0}}, "PBEsol against r²SCAN": {"on_each_member's_sign": {"agree": 3, "disagree": 0}, "on_each_pair's_order": {"agree": 3, "disagree": 0}, "mean_difference": 0.0667, "mean_absolute_difference_as_percent_of_the_mean_size": 2.4, "mean_absolute_difference_in_changes_between_members_as_percent_of_their_mean_size": 4.9}, "LAK against r²SCAN": {"on_each_member's_sign": {"agree": 3, "disagree": 0}, "on_each_pair's_order": {"agree": 3, "disagree": 0}, "mean_difference": -0.19, "mean_absolute_difference_as_percent_of_the_mean_size": 6.8, "mean_absolute_difference_in_changes_between_members_as_percent_of_their_mean_size": 4.9}, "HSE06 against r²SCAN": {"on_each_member's_sign": {"agree": 3, "disagree": 0}, "on_each_pair's_order": {"agree": 3, "disagree": 0}, "mean_difference": -0.233, "mean_absolute_difference_as_percent_of_the_mean_size": 8.3, "mean_absolute_difference_in_changes_between_members_as_percent_of_their_mean_size": 7.3}, "r²SCAN with spin–orbit coupling against r²SCAN": {"on_each_member's_sign": {"agree": 3, "disagree": 0}, "on_each_pair's_order": {"agree": 3, "disagree": 0}, "mean_difference": -0.0767, "mean_absolute_difference_as_percent_of_the_mean_size": 2.7, "mean_absolute_difference_in_changes_between_members_as_percent_of_their_mean_size": 3.2}}}]}